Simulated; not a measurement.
{"formula": "BaGa2Ge2O8", "space_group": "C2/c", "property": "effective masses", "method": {"name": "r²SCAN without spin–orbit coupling or phonons, as the bare bands' conductivity masses, averaged over each edge's carriers at 300 K", "program": "The DFT code and BoltzTraP2 26.3.1", "known_error": "We have no test on bands as narrow as its holes', whose masses depend strongly on the functional, and whose real carriers often hop as small polarons, while in our tests the electrons' masses of 12 semiconductors were 8% off HSE06's."}, "notes": ["A carrier's mass is the harmonic mean over directions.", "The distance to the next band is the least at one k-point, among the states within 0.1 eV of the edge.", "A density-of-states mass gives the effective density of states at 300 K, and can lie under the conductivity mass where a band isn't parabolic.", "Values are capped at 50 mₑ. A heavier mass is only rough, and the interpolation's noise can make it far too light.", "Coordinates of k are in the reciprocal axes of the conventional cell.", "The remaining notes are on the crystal's structure and ground state.", "A real form can lie above another if it is made at high pressure or temperature. DFT can also misrank two forms, as r²SCAN puts rutile above anatase, and hcp Co above bcc.", "The gap in r²SCAN is typically 20 to 30% too narrow, by our tests."], "structure": {"cell": {"a": 13.833, "b": 13.563, "c": 8.93, "beta": 101.08}, "sites": [["Ba", "8f", 0.1839, 0.2497, 0.2089], ["Ga", "8f", 0.0762, 0.1275, 0.5257], ["Ga", "8f", 0.134, 0.4319, 0.8858], ["Ge", "8f", 0.0769, 0.3651, 0.5183], ["Ge", "8f", 0.1419, 0.0706, 0.8964], ["O", "8f", 0.0501, 0.3714, 0.9937], ["O", "8f", 0.0572, 0.1218, 0.9974], ["O", "8f", 0.1043, 0.2486, 0.4527], ["O", "8f", 0.1203, 0.4357, 0.381], ["O", "8f", 0.1305, 0.0565, 0.3876], ["O", "8f", 0.1455, 0.3784, 0.7024], ["O", "8f", 0.146, 0.1237, 0.7202], ["O", "8f", 0.2487, 0.3792, 0.9973]], "relaxed_in": "r²SCAN", "starting_structure": "a measured one from the Crystallography Open Database"}, "values": {"electron_mass_mₑ": 0.42, "electron_masses_by_direction_mₑ": {"at 2° from [10−1]": 0.43, "across that direction": 0.42}, "electron_density_of_states_mass_mₑ": 0.41, "effective_density_of_conduction_states_at_300_K_per_cm3": 6.7e+18, "conduction_bottom_at": "Γ", "distance_to_the_next_conduction_band_eV": 1.51, "hole_mass_mₑ": 28, "hole_masses_by_direction_mₑ": {"at 16° from [10−1]": 14, "at 9° from [101]": 40, "along b": "over 50"}, "hole_density_of_states_mass_mₑ": 18, "effective_density_of_valence_states_at_300_K_per_cm3": 1.9e+21, "valence_top_at": "zone-boundary point k = (1, 0, 0)", "distance_to_the_next_valence_band_eV": 0.0}, "ground_state": {"method": "r²SCAN", "program": "dft", "energy_above_hull_meV_per_atom": 16, "magnetic_order": "none"}, "notes_on_the_results": {"notes": ["Holes, whose edge lies at the zone-boundary point k = (1, 0, 0): 14.2 mₑ at 16° from [10−1], 40.4 at 9° from [101] and 76 along b, with a harmonic mean of 27.7. Their density-of-states mass, with all bands and valleys, is 18.0 mₑ. At the edge's own wavevector, the next band lies 0.01 eV lower. Among the states within 0.1 eV of the edge, that vertical distance falls to zero.", "The remaining notes are on the crystal's structure and ground state.", "The crystal lies 16 meV per atom above another structure of this formula, a measured one (COD 2106905) in space group P2_1/c."]}, "run_times": {"this_property": ["r²SCAN single point with band energies, 6 runs (52 atoms, 12 k-points): from 25 s (bands at 22 k-points) to 3.5 min (bands at 320 k-points) on 16 vCPUs (AMD EPYC), summing to 9.2 min.", "BoltzTraP2, band interpolation and Boltzmann transport (52 atoms, 22 bands, 323 irreducible k-points): 12 s on 4 vCPUs (AMD EPYC).", "Together these used 2.5 vCPU-hours."]}}